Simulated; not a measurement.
{"formula": "Ba3In11", "space_group": "Immm", "property": "orbital make-up of the electronic states", "method": {"name": "r²SCAN, with Löwdin's projections of the states", "program": "our DFT code", "known_error": "In our tests on 61 crystals, our DFT code and VASP agreed within 0.05 eV on a centre and 1 point on a share nine times in ten, but another choice of orbitals often changes a share by 10 to 60% of itself, and typically moves a centre by 0.1 eV, or by 0.3 for an early metal's d and 0.7 for a metal's p."}, "notes": ["Our DFT code projects the states on free atoms' orbitals, made orthogonal by Löwdin's method, and our own script averages over energy, so counts and shares are approximate.", "A shell's centre is the mean energy of the middle 80% of its filled states, over all its element's atoms, and its marks are the means around their 10% and 90% points. Its count includes its share of the bonds, so a formally empty shell has one too.", "Energies are from the Fermi level, and states are counted down to −17 eV. A shell may have gaps between its marks, so its centre is a mean and needn't be a level. Weight in a distant band can pull a mark far out, and the centre too.", "Densities of states are of both spins, and are converged to about 5%, except beside narrow peaks and in dips. Those at the Fermi level are averaged over about 0.1 eV, so beside a steep edge they take in its tail.", "The rest of the states lies in shells that aren't named, such as most elements' outer s, or in no orbital, as between the atoms. Most metals' empty p shells aren't projected on, so their neighbours' counts and shares take in part of that weight.", "The empty d shell of Ba is projected on for the shares, and not for the counts.", "The d shell of Ba is wide enough to take in part of the neighbours' states, so its weight at the Fermi level can be too high.", "These states are calculated without spin–orbit coupling, which would split Ba 5p and In 5p."], "values": {"filled_shells": {"Ba 5p": {"electrons_per_atom": 5.9, "centre_eV": -13.99, "lower_mark_eV": -14.2, "upper_mark_eV": -13.5}, "In 5s": {"electrons_per_atom": 1.2, "centre_eV": -5.31, "lower_mark_eV": -8.0, "upper_mark_eV": -1.7}, "In 5p": {"electrons_per_atom": 2.2, "centre_eV": -2.71, "lower_mark_eV": -7.5, "upper_mark_eV": -0.6}}, "states_at_the_fermi_level_per_eV_per_atom": 0.41, "mean_states_per_eV_per_atom_in_ranges_from_the_fermi_level": {"−1.5 to 0 eV": 0.51, "−0.3 to 0 eV": 0.43, "0 to 0.3 eV": 0.39, "0 to 1.5 eV": 0.43}, "shares_at_the_fermi_level_percent": {"In 5p": 57, "Ba 5d": 23, "In 5s": 17, "the rest": 4}, "states_at_the_fermi_level_per_eV_per_atom_of_its_element": {"Ba 5d": 0.44, "In 5s": 0.087, "In 5p": 0.3}}, "structure": {"cell": {"a": 5.013, "b": 11.308, "c": 14.87}, "sites": [["Ba", "2a", 0, 0, 0], ["Ba", "4i", 0, 0, 0.3156], ["In", "2d", 0.5, 0, 0.5], ["In", "4h", 0, 0.2062, 0.5], ["In", "8l", 0, 0.2747, 0.149], ["In", "8l", 0, 0.3706, 0.3393]], "relaxed_in": "r²SCAN", "starting_structure": "a calculated one from the Alexandria database"}, "ground_state": {"method": "r²SCAN", "program": "our DFT code", "energy_above_hull_meV_per_atom": 43, "magnetic_order": "none"}, "notes_on_the_results": {"notes": ["Within 1.5 eV of the Fermi level the density of states, per eV and atom and averaged over about 0.1 eV, is highest (0.68) at −1.25 eV. It stays above half of that from −2.43 to +0.42 eV, which reaches beyond those 1.5 eV. Within 1.5 eV of the Fermi level it is lowest (0.31) at +0.50 eV."]}, "run_times": {"this_property": ["Our DFT code, r²SCAN single point with density of states, 2 runs (14 atoms, 8×8×8 k-mesh, 14×14×14 k-mesh for the density of states): 2.2 to 2.5 min each on 16 vCPUs (AMD EPYC).", "Of these, the runs added for the analysis of the shells (methods run: r²SCAN) used 35 vCPU-minutes.", "Of these, the runs added for the analysis of the Fermi level (methods run: r²SCAN) used 40 vCPU-minutes.", "A calculation may also rest on runs that weren't added for it."]}}